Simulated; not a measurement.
{"formula": "Hf2RuIr", "space_group": "Cmcm", "property": "plasma frequency and Fermi velocity", "method": {"name": "r²SCAN", "program": "The DFT code and BoltzTraP2 26.3.1", "known_error": "In our tests on 28 metals, its plasma frequencies missed the measured ones by 13% in the median and were mostly too high, most of all in the magnets Fe and FeSn, at 1.7 and 2.6 times the measured."}, "notes": ["BoltzTraP2 interpolated the bands from 654 irreducible k-points. The sums over the Fermi surface are at 300 K, without spin–orbit coupling. The plasma frequency is Drude's, unscreened. All electrons are taken to have one mean free path λ, which isn't calculated. Correlations that make electrons heavier are left out."], "structure": {"cell": {"a": 3.206, "b": 19.562, "c": 4.457}, "sites": [["Hf", "4c", 0, 0.0582, 0.25], ["Hf", "4c", 0, 0.8083, 0.25], ["Ru", "4c", 0, 0.4409, 0.25], ["Ir", "4c", 0, 0.6695, 0.25]], "relaxed_in": "r²SCAN", "starting_structure": "a calculated one from the Open Quantum Materials Database"}, "values": {"plasma_frequency_eV": 4.25, "rms_fermi_velocity_1e5_m_per_s": 5.04, "resistivity_times_mean_free_path_1e-16_ohm_m2": 14.9, "lowest_plasma_frequency_eV": 3.05, "highest_plasma_frequency_eV": 4.92, "resistivity_times_mean_free_path_along_best_axis_1e-16_ohm_m2": 11.8, "resistivity_times_mean_free_path_along_worst_axis_1e-16_ohm_m2": 26.1}, "ground_state": {"method": "r²SCAN", "program": "dft", "energy_above_hull_meV_per_atom": 51, "magnetic_order": "none"}, "notes_on_the_results": {"notes": ["The plasma frequency is 4.92 eV along a, 4.56 along c and 3.05 along b, with a root mean square of 4.25. On their own k-mesh, these sums have 0.48 states per eV and atom at the Fermi level.", "The resistivity times λ is 11.8 × 10⁻¹⁶ Ω m² along a, 12.8 along c and 26.1 along b, with a harmonic mean of 14.9."]}, "run_times": {"this_property": ["r²SCAN single point with band energies (8 atoms, 384 k-points, bands at 112 k-points): 47 s on 4 vCPUs (Intel Xeon).", "r²SCAN single point with band energies, 4 runs (8 atoms, 384 k-points): from 11 s (bands at 654 k-points) to 26 s (bands at 265 k-points) on 16 vCPUs, summing to 63 s.", "BoltzTraP2, band interpolation and Boltzmann transport, 3 runs (8 atoms, 6 bands): from 6 s (112 irreducible k-points) to 9 s (654 irreducible k-points) on 4 vCPUs (AMD EPYC), summing to 22 s.", "Together these used 21 vCPU-minutes."]}}